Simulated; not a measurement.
{"formula": "MgAl2Se4", "space_group": "R-3m", "property": "point defect", "of": {"defect": "Co on Mg's site"}, "method": {"name": "HSE06 supercell at one k-point, with the atoms held where r²SCAN+rVV10 left them after a search in PBEsol, and corrected for its size", "program": "VASP 6.6.1, with our DFT code for the band gap and the permittivities, and pydefect 0.10.1 for the correction", "known_error": "Twelve levels of V to Ni in five semiconductors, none an oxide or halide, lay 0.2 eV too near the valence band on average and up to 0.75."}, "notes": ["Charges from +3 to −1 were calculated, in a supercell of 49 atoms whose images lie 10.3 Å apart. There, at one mean-value k-point, away from Γ, VASP relaxed 23 defect structures with PBEsol, and then, with r²SCAN+rVV10, the best at each charge that the defect held. A relaxation stops, often at its first step in the second functional, once it is predicted to gain under 4 meV more in the first or 8 meV in the second, and that gain is counted. One that runs out of steps may have up to 50 meV left. The size correction (after Kumagai and Oba) uses a static permittivity of 6.4 to 9.0 by axis.", "VASP then ran HSE06 on four of the defect's structures and on the perfect cell, with the atoms held. Those are the states that were stable in r²SCAN or might become so, with any other spin that lay lowest in PBEsol but that neither of the two could hold, and the hybrid hasn't tested any other charge. The valence-band top is the perfect cell's highest level, moved by r²SCAN's step from its k-point to the true top, and the gap of 2.1 eV is HSE06's by our DFT code.", "Where Co has a partly filled d or f shell, its levels are less sure, since its structures and spins come from semilocal functionals, and a hybrid too can misplace such a shell.", "Only the nearest neighbours are listed, so longer bonds may be left out.", "The remaining notes are on the crystal's structure and ground state.", "The gap in r²SCAN+rVV10 is typically 20 to 30% too narrow, by our tests."], "caution": "The crystal's structure or ground state is in some doubt; see the notes after the results.", "structure": {"cell": {"a": 3.875, "c": 38.693}, "sites": [["Mg", "3a", 0, 0, 0], ["Al", "6c", 0, 0, 0.2372], ["Se", "6c", 0, 0, 0.1234], ["Se", "6c", 0, 0, 0.2962]], "relaxed_in": "r²SCAN+rVV10", "starting_structure": "a calculated one from the Materials Project"}, "values": {"host_band_gap_eV": 2.08, "stable_charges": [0], "transition_levels": []}, "ground_state": {"method": "r²SCAN+rVV10", "program": "our DFT code", "energy_above_hull_meV_per_atom": 23, "magnetic_order": "none"}, "notes_on_the_results": {"notes": ["The defect is neutral at every Fermi level, with no level found in the gap. No positive state was found to be stable in the gap (though the crossing (+1/0) lies only 0.04 eV inside the valence band). No negative state was found to be stable in the gap (though the crossing (0/−1) lies only 0.16 eV inside the conduction band).", "Counting from the valence-band top, the study from r²SCAN+rVV10's energies, in the same gap, has (+1/0) at 0.64 eV; (0/−1) at 1.95 eV.", "At a charge of 0, with three unpaired electrons and 92% of the atoms' spin on one Co, it has 6 Se at 2.56 to 2.59 Å, where Mg had 6 Se at 2.66 Å.", "The remaining notes are on the crystal's structure and ground state.", "The crystal lies 23 meV per atom above another structure of this formula, one built by analogy with a form of ZnAl₂Se₄, in space group I-4."]}, "run_times": {"this_property": ["Our DFT code, r²SCAN single point, 2 runs (7 atoms): 10 s (256 k-points) and 11 s (64 k-points) on 4 vCPUs.", "Our DFT code, r²SCAN single point with band energies, 3 runs (7 atoms): from 6 s (128 k-points, bands at 4 k-points) to 9 s (64 k-points, bands at 59 k-points) on 4 vCPUs, summing to 23 s.", "Our DFT code, HSE06 single point with band energies (7 atoms, 64 k-points, bands at 2 k-points): 21 s on 16 vCPUs (AMD EPYC).", "Our DFT code, r²SCAN DFPT Γ-point phonons, permittivity and Born charges with their ground state (7 atoms, 98 k-points, 392-point k-mesh for the density and further k-points of its own for the field's response): 3.4 min on 4 vCPUs (Intel Xeon Platinum 8259CL).", "pydefect, finite-size charge corrections, 30 runs: 1 to 3 s each on 4 vCPUs, summing to 69 s.", "Its runs, timed or not, include those on the perfect crystal, and the semilocal search for the defect's structures."]}}